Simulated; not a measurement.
{"formula": "AgAlTe2", "space_group": "I-42d", "property": "relaxed structure and ground state", "method": {"name": "revPBE+D3", "program": "dft", "in_general": "The crystal is relaxed with density functional theory in a plane-wave PAW code, using revPBE+D3, with spin. That is revPBE, a GGA functional, with the D3(BJ) correction for dispersion forces. DFT starts from a learned potential's guess (PET-MAD or PET-OMat) where that lies near the starting structure, and from the starting structure too where the guess goes far. A few collinear magnetic orders are tried wherever a moment survives, and the relaxation keeps the starting symmetry unless such an order lowers it. All this is at 0 K, for perfectly ordered crystals, without zero-point energy, spin–orbit coupling or a Hubbard U.", "caveats": ["Spin–orbit coupling, which is left out, may narrow this gap. In our tests on 257 tellurides, pooled over methods from PBE and r²SCAN to hybrids and G₀W₀, it took 0.2 eV off the gap in the median, and up to 0.6."]}, "values": {"volume_Å3_per_atom": 29.53, "density_g_per_cm3": 5.48, "formation_energy_eV_per_atom": -0.189, "band_gap_eV": 1.39, "least_direct_gap_eV": 1.39, "magnetic_order": "none"}, "structure": {"cell": {"a": 6.31, "c": 11.866}, "sites": [["Ag", "4a", 0, 0, 0], ["Al", "4b", 0, 0, 0.5], ["Te", "8d", 0.2698, 0.25, 0.125]], "relaxed_in": "revPBE+D3", "starting_structure": "a measured one from the Crystallography Open Database", "before_relaxation": {"space_group": "I-42d", "cell": {"a": 6.296, "c": 11.83}, "sites": [["Ag", "4a", 0, 0, 0], ["Al", "4b", 0, 0, 0.5], ["Te", "8d", 0.26, 0.25, 0.125]]}}, "measured": ["Measured at an unlisted temperature: a = 6.296 Å and c = 11.830 Å (Hahn et al., Zeitschrift für anorganische und allgemeine Chemie, 1953; COD 1509169). The relaxed volume is 0.8% larger. In the measured cell, the relaxed fractional coordinates put every atom within 0.07 Å of its measured place."], "notes_on_the_results": {"notes": ["Relaxed AgAlTe₂: space group I-42d, 8 atoms in the primitive cell, 29.53 Å³ per atom, 5.48 g/cm³", "Neighbours: Ag has 4 Te at 2.75 Å [AgTe₄ tetrahedron, angles 107 to 115°]. Al has 4 Te at 2.61 Å [AlTe₄ tetrahedron]. Te has 2 Al at 2.61 Å and 2 Ag at 2.75 Å.", "Formation energy: −0.189 eV per atom, from fcc Ag (space group Fm-3m), fcc Al (space group Fm-3m) and trigonal Te (space group P3_121).", "Magnetism: no moments survive from a start with parallel spins.", "Band gap (revPBE+D3): 1.39 eV, direct, at Γ. Spin–orbit coupling, which is left out, may narrow this gap. In our tests on 257 tellurides, pooled over methods from PBE and r²SCAN to hybrids and G₀W₀, it took 0.2 eV off the gap in the median, and up to 0.6."]}, "run_times": {"this_calculation": ["revPBE+D3 single point, 2 runs (8 atoms): 7 s (200 k-points) and 8 s (36 k-points, spin-polarised) on 4 vCPUs (AMD EPYC).", "revPBE+D3 relaxation (8 atoms, 36 k-points, 5 steps): 7 s on 4 vCPUs (AMD EPYC).", "revPBE+D3 single point with band energies, 2 runs (8 atoms, 36 k-points): 5 s (bands at 3 k-points) and 10 s (bands at 49 k-points) on 4 vCPUs (AMD EPYC).", "s-dftd3, D3 dispersion energies at several volumes (8 atoms): 1 s on 4 vCPUs (AMD EPYC).", "Together these used 2.5 vCPU-minutes."]}}